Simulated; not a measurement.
{"formula": "LaMg2", "space_group": "P6_3/mmc", "property": "Bader charges", "method": {"name": "r²SCAN, with Bader's analysis of the density", "program": "our DFT code", "known_error": "In our tests on over 100 crystals, our DFT code's and VASP's mean charges of an element differed by 0.01 e in the median, and by about 0.3 e at most, in perchlorates, where our DFT code's match a calculation with all the electrons."}, "notes": ["Sites are numbered by element in the order of the structure's list, and are given only where an element's atoms differ by 0.05 e or more.", "A Bader charge is not an oxidation state: in a salt it's usually smaller, and in an alloy it also counts how the atoms share the space.", "Our own script averages the atoms' charges, and gives any maximum of the density on a bond between two like atoms of a non-metal or metalloid to those atoms.", "Electrons between the atoms, as in an electride, count as an atom's unless the density has a maximum there.", "The remaining notes are on the crystal's structure and ground state.", "A real form can lie above another if it is made at high pressure or temperature. DFT can also misrank two forms, as r²SCAN puts rutile above anatase, and hcp Co above bcc."], "values": {"mean_charges_e": {"La": 0.76, "Mg": -0.38}, "charges_of_unlike_sites_e": {"Mg1": -0.08, "Mg2": -0.48}, "mean_basin_volumes_Å3": {"La": 32.0, "Mg": 26.5}}, "structure": {"cell": {"a": 6.239, "c": 10.103}, "sites": [["La", "4f", "1/3", "2/3", 0.0708], ["Mg", "2a", 0, 0, 0], ["Mg", "6h", 0.8306, 0.6612, 0.25]], "relaxed_in": "r²SCAN", "starting_structure": "a calculated one from the Materials Project"}, "ground_state": {"method": "r²SCAN", "program": "our DFT code", "energy_above_hull_meV_per_atom": 13, "magnetic_order": "none"}, "notes_on_the_results": {"notes": ["The remaining notes are on the crystal's structure and ground state.", "The crystal lies 13 meV per atom above another structure of this formula, a measured one (COD 2206344) in space group Fd-3m."]}, "run_times": {"this_property": ["Our DFT code, r²SCAN single point with Bader charges (12 atoms, 320 k-points): 21 s on 4 vCPUs (AMD EPYC)."]}}